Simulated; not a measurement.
{"title": "Selective deposition: RuO₄ [ruthenium tetroxide] on a layer of the inhibitor tBuCOOH [pivalic acid] on bare Ru(0001)", "layer": {"each_molecule_binds_by": "tBuCOOH → C₅H₉O₂* + ½ H₂", "molecules_in_the_full_cell": 6, "molecules_per_nm2": 3.8, "note": "The layer is taken as given here, whether or not it would form and last at a process's temperature."}, "notation": "A star marks what is bound to the surface, and an inhibitor's group is written as its formula in square brackets.", "series": [{"series": "Selective deposition: RuO₄ [ruthenium tetroxide] on a layer of tBuCOOH [pivalic acid] on each surface", "what_changes": "the surface"}, {"series": "Selective deposition: each precursor on a layer of tBuCOOH [pivalic acid] on bare Ru(0001)", "what_changes": "the precursor"}, {"series": "Selective deposition: RuO₄ [ruthenium tetroxide] on a layer of each inhibitor on bare Ru(0001)", "what_changes": "the inhibitor"}], "method": {"slab": "The slab was cut from the bulk crystal, with 4 atomic layers. The lowest 2 are held at the bulk's places. Its pattern was then repeated in a wider cell. Learned potentials proposed the layer's packing. For this record DFT relaxed all but the 50 held atoms of the slab's 196 (Ru₁₀₀C₃₀H₅₄O₁₂), in a periodic cell of 13.49 by 13.49 Å at 120° (1.57 nm²) that is 27.5 Å high. Those atoms and that height are the full layer's.", "dft": "Plane-wave PAW DFT, with a cutoff of 540 eV (around which the plane waves fade out), a 2×2 mesh of k-points shifted from Γ by 0.5 and 0.5 of a step, Gaussian smearing of 0.2 eV and a dipole correction. Each gas is one molecule in a box, at the same cutoff. Structures were converged on r²SCAN+rVV10's own forces, to 0.05 eV/Å, or at worst 0.1, unless a doubt says otherwise, by our optimiser, in which a learned potential only chooses the next point. Each energy is then a single point with a search for lower electronic states, magnetic ones included. The values in optB88-vdW and rev-vdW-DF2 are such single points on r²SCAN+rVV10's structures, and not those methods' own minima or saddles.", "search": "The structures were proposed by the potential PET-MAD (PET-MAD-S 1.6, learned from r²SCAN without spin), with D3(BJ) added. For binding, the whole precursor was dropped on the layer from up to 28 starts, and the lowest were briefly annealed with the layer. A reaction's own start counts as bound too, unless the potential's way in to it has a hump that would hinder it. A lower start behind such a hump is noted, or listed as a reaction if it binds by over 1.8 eV. Each search's energies count from the lowest, in DFT, of a few forms of the layer alone, among them any lower one that it had itself made. These reactions were searched, unless a note says otherwise: the sort that is fastest on the clean face and up to two others, at the roomiest places that the layer leaves, and the likeliest of a few sorts of attack on the inhibitor. For each, the precursor was lowered into the layer from up to 28 starts, held with its bonds half made, and annealed. The lowest structures were climbed to saddles, or scanned along those bonds. Where the top was low, the precursor was also drawn back out by stages, to look for a higher point on its way in. DFT then converged the best path's top and its products, but didn't follow the path between them. A saddle has a negative curvature in DFT along the reacting bonds, and may have soft unstable motions besides. Where none was reached, the top is a structure that springs held, without the springs' energy, which can lie above or below the true saddle. Where the way in has a top too, the values are for the one whose free energy at 500 K is estimated to be higher, and each rate takes whichever is higher by its own method and temperature. A second learned potential also annealed some of the best structures, and its structure is used where DFT found that clearly lower. A lower pose or path, or another reaction altogether, may exist.", "warnings": "The optimiser's points go through the program's interface for dynamics, which can warn of a trajectory's energy whenever the search jumps to an unrelated structure. A real change of electronic state at a given structure shows against its single point, and is then listed as a doubt.", "states": "All of these are r²SCAN+rVV10's, unless a key names another method. An atom's number is its place in the cell, and a bonded neighbour is any atom within about 1.3 times the sum of the covalent radii, which at a saddle can be a mere contact. Energies count from the surface before the step, with any arriving gas far away. Atoms' moments are Hirshfeld's. The dipole is the whole cell's, and is positive where its positive end is on top. The room above a site is the mean distance to the inhibitors' nearest heavy atom from points 1.5, 3 and 4.5 Å above it, each counted up to 6 Å. Positions are those of the precursor and the atoms that hold it, with the vacuum along +z.", "rates": "Rates are by transition-state theory, from each named method's energies on r²SCAN+rVV10's structures, with a value for each temperature. The spread is the range of the methods' logarithms. rev-vdW-DF2 and optB88-vdW are close kin, so their agreement shows little. Gases are ideal, with their translation, rigid rotation, symmetry number and spin. Vibrations from the clean face are r²SCAN+rVV10's harmonic ones for the same sort of state without the inhibitor, so they leave out any entropy that crowding takes. Estimated vibrations come from a rule of ours, which turns a gas's rigid motions into soft vibrations and is fitted to calculated ones, so their prefactors are only typical ones. On 919 calculated states, most of them outside that fit, it misses the free energy's thermal part by 12% on average (about 13-fold in a rate at 280 °C), and by far more with bulky ligands, so it's shifted to match a like calculated state where there is one. Every site is taken to cover 0.2 nm², to match the calculated one, to ignore its neighbours and to trap each molecule that strikes it while it's empty. Desorption follows from that by detailed balance. “At once” marks a constant over kT/h, about 10¹³ s⁻¹, where this theory fails and no spread is given. A reaction's rate is how fast an unreacted site is converted for good, if that were its only reaction. A product can fall back until its by-product leaves, or until a further step uses it up, which is assumed to take a second. Only the time that a site spends unreacted is counted, so a rate can exceed that step's. A reaction with no barrier, whose product lies below the bound molecule, is taken straight from the gas, with no wait as that molecule, so its rate is an upper limit. The rate includes the wait for a molecule, so it can't exceed the collisions, and methods that all reach that limit may still differ on the barrier. Tunnelling, other conformers and a weakly bound molecule's free gliding are left out, so the spread isn't the whole error. These are single steps on an ideal face, and not rates of growth."}, "known_errors": ["This method's transition states missed our check against measurements: r²SCAN+rVV10 put 18 of 19, mostly of small molecules on silicon and metals, lower against the gas than experiments do, and was off by 0.38 eV on average (76% of their mean size, or 3.7 decades in a rate at 250 °C), and rev-vdW-DF2 by 0.30 eV (59%). A second check judged r²SCAN+rVV10's mean errors by pass marks that we fixed beforehand. Its measurements are mostly of small molecules, and its desorptions mostly of weakly bound ones, near 200 K. The 55 free-energy barriers to desorption from metals were 22% off, mostly too high, which passes, but is no better than guessing one value for all (rev-vdW-DF2 was 30% off, mostly too low, and misses). Without Au and Ag r²SCAN+rVV10's error is 32%, which would miss. The 31 on bare oxides and graphite were 18% off, which passes (rev-vdW-DF2 was 29% off, and misses). The 20 prefactors of desorption were 1.5 decades off, mostly too high, which only just passes, but is no better than guessing one value for all. The 16 free-energy barriers to a first reaction on metals were 26% off, mostly too low, which misses (rev-vdW-DF2 was 26% off, mostly too low, and misses). The 14 free-energy barriers to a layer's decomposition on metals were 51% off, mostly too high, which misses, and is no better than guessing one value for all (rev-vdW-DF2 was 50% off, and misses). The worst was four times too high, in a perfect layer that left its fragments no free site, and 3 more layers gave no value. The 10 chances that a precursor reacts at a collision were 4.2 decades off, too high in 8, which misses, and is no better than guessing one value for all (rev-vdW-DF2 was 4.0 decades off, too high in 8, and misses). About half of those references are our estimates from the dose that saturates a face, whereas the calculation is for its best site. The 12 chances that H₂ or CH₄ reacts at a collision with a metal were 1.6 decades off, too high in 12, which passes (rev-vdW-DF2 was 1.0 decades off, too high in 10, and passes). The 43 full layers' densities were 27% off, which misses. On metals the outcome was right for 42 of 43 molecules that react on heating, and 18 of 27 that leave whole, which misses. Another 5 of its slowest cases hadn't ended. No rate was checked for a precursor of Mo, Ru or Hf, on a native oxide, or for any precursor on a layer.", "The layer is one packing in a small periodic cell, on an ideal slab, and a missing molecule repeats in every cell. A real layer has a range of gaps, and boundaries and dirt, and can spread aside to make room. A co-reactant can also change it, as by hydrolysing a silane's remaining ligands. So these numbers don't say whether a real film grows. No barrier in a layer has been checked against a measurement.", "Forty cases on layers were searched again, from another seed and with twice the effort. In r²SCAN+rVV10, 76 bound states moved by 0.06 eV on average (5% of the binding), and three were lower by 0.2 to 0.9 eV. 126 reactions' tops moved by 0.15 eV (13% of their mean distance from the gas's level): 12 were lower by 0.2 to 1.3 eV, and 14 higher by 0.2 to 1.0. So the fastest rate at 250 °C moved over a hundredfold on 17 of 75 faces. Both searches share their potentials and their rules for sites, and can miss the same path.", "Outside the rates, energies are electronic ones, extrapolated to no smearing, with no zero-point, thermal or entropy terms and no spin–orbit coupling. They hold for this slab and coverage, and the slab's size wasn't varied for this case.", "These are calculated steps on ideal slabs, and no forecast of whether or where a film grows, even where the methods agree. A rule that we built on such steps called 22 of 50 published cases of selective deposition rightly (44%), where always saying “no selectivity” gets 25."], "on_the_full_layer": {"the_layer_alone": {"room_above_the_roomiest_site_Å": 2.7, "work_function_eV": 3.74, "dipole_e_Å": 1.2}, "binding": {"doubts": ["Some of these results are doubtful; see the notes after them."], "value": {"quantity": "adsorption energy of the whole precursor, which is negative where it binds", "eV": {"r²SCAN+rVV10": -4.79, "optB88-vdW": -4.17, "rev-vdW-DF2": -4.02}, "agreement": "The slab's 3 methods with dispersion agree on the sign, and span 0.77 eV, or 16% of r²SCAN+rVV10's value."}, "held_by": "bonding of its O to the face's Ru and bonding of its Ru to the face's Ru", "shortest_distances_Å": {"its O to the face's Ru": 1.93}, "height_of_its_Ru_above_the_undisturbed_layer's_highest_heavy_atom_Å": -2.3, "bader_charge_of_the_bound_molecule_e": -1.35, "notes": ["In optB88-vdW the atoms' moments differ much from r²SCAN+rVV10's in the bound precursor.", "In rev-vdW-DF2 the atoms' moments differ much from r²SCAN+rVV10's in the bound precursor."], "notes_on_the_results": {"doubts": ["The search moved inhibitors by up to 1.9 Å across the face, and the energies include that. No barrier to those moves was calculated, so the layer may block more than this shows."]}}, "reactions": [{"sort": "scission of its Ru–O bond", "equation": "RuO₄ → RuO₃* + O*"}], "not_searched": ["No further reaction was searched, since in the learned potential the precursor reacts freely with the face itself."], "note_on_the_rates": "The bound precursor hardly leaves at these temperatures, so its metal is taken up however slowly it then reacts.", "rates": {"celsius": [150, 250, 350], "gas_pressure_Pa": 10, "log10_collisions_with_a_site_per_second": [4.3, 4.3, 4.2], "the_whole_molecule": {"vibrations": "estimated", "entropy_of_adsorption_J_per_mol_K_at_250_C_and_1_bar": -185, "desorption": {"log10_prefactor_per_second_at_250_C": 17.7, "arrhenius_activation_energy_eV_at_250_C": {"r²SCAN+rVV10": 4.77, "rev-vdW-DF2": 4.0, "optB88-vdW": 4.16}, "log10_rate_constant_per_second": {"r²SCAN+rVV10": [-39.1, -28.2, -20.9], "rev-vdW-DF2": [-30.0, -20.8, -14.7], "optB88-vdW": [-31.8, -22.3, -15.9], "spread": [9.1, 7.4, 6.2]}}, "log10_share_of_sites_taken_if_it_did_not_react": {"r²SCAN+rVV10": [0.0, 0.0, 0.0], "rev-vdW-DF2": [0.0, 0.0, 0.0], "optB88-vdW": [0.0, 0.0, 0.0], "spread": [0.0, 0.0, 0.0]}}, "reactions": [{"equation": "RuO₄ → RuO₃* + O*"}]}}, "on_the_layer_with_one_molecule_missing": {"the_layer_alone": {"room_above_the_roomiest_site_Å": 3.0, "work_function_eV": 3.83, "dipole_e_Å": 1.13}, "binding": {"doubts": ["Some of these results are doubtful; see the notes after them."], "value": {"quantity": "adsorption energy of the whole precursor, which is negative where it binds", "eV": {"r²SCAN+rVV10": -4.77, "optB88-vdW": -4.13, "rev-vdW-DF2": -4.02}, "agreement": "The slab's 3 methods with dispersion agree on the sign, and span 0.75 eV, or 16% of r²SCAN+rVV10's value."}, "held_by": "bonding of its O to the face's Ru and bonding of its Ru to the face's Ru", "shortest_distances_Å": {"its Ru to the face's Ru": 2.62, "its O to the face's Ru": 1.89}, "height_of_its_Ru_above_the_undisturbed_layer's_highest_heavy_atom_Å": -2.6, "bader_charge_of_the_bound_molecule_e": -1.63, "notes_on_the_results": {"doubts": ["The search moved inhibitors by up to 2.1 Å across the face, and the energies include that. No barrier to those moves was calculated, so the layer may block more than this shows."]}}, "reactions": [{"sort": "scission of its Ru–O bond", "equation": "RuO₄ → RuO₃* + O*", "outcome": "DFT converged a saddle. On the way in between the inhibitors, the potential found no hump that lay above both its own top of the reaction and a level 1.1 eV under the gas. That top lies below the bound precursor, so no barrier from there was found.", "doubts": ["Some of these results are doubtful; see the notes after them."], "values": [{"quantity": "energy of the saddle, from the layer and the gas apart", "eV": {"r²SCAN+rVV10": -5.43, "optB88-vdW": -4.57, "rev-vdW-DF2": -4.54}, "agreement": "The slab's 3 methods with dispersion agree on the sign, and span 0.89 eV, or 16% of r²SCAN+rVV10's value."}, {"quantity": "that top less the same reaction's on the clean face, each from its own reactants apart, in its own cell and at its own best site, which needn't be the same one", "eV": {"r²SCAN+rVV10": -0.17, "optB88-vdW": -0.01, "rev-vdW-DF2": 0.0}, "agreement": "The slab's 3 methods with dispersion span 0.17 eV, or 100% of r²SCAN+rVV10's value."}, {"quantity": "reaction energy with all the products on the surface, from the layer and the gas apart", "eV": {"r²SCAN+rVV10": -5.71, "optB88-vdW": -4.78, "rev-vdW-DF2": -4.77}, "agreement": "The slab's 3 methods with dispersion agree on the sign, and span 0.94 eV, or 16% of r²SCAN+rVV10's value."}], "states": [{"state": "the reaction's top", "energy_eV": -5.43, "lengths_Å": {"Ru181–O185": 2.5, "O185–Ru89": 2.03}, "height_of_its_Ru_above_the_undisturbed_layer's_highest_heavy_atom_Å": -3.1, "bonded_neighbours_Å": {"Ru89": "O182 2.01, O185 2.03, 10 Ru at 2.48 to 2.95", "Ru181": "O184 1.87, O182 2.08, O183 2.12, Ru89 2.48, Ru93 2.50, Ru88 2.50", "O185": "Ru94 1.99, Ru89 2.03"}, "bader_charges_e": {"Ru89": 0.49, "Ru181": 0.98, "O185": -0.94}, "work_function_eV": 3.95, "dipole_e_Å": 1.0}, {"state": "the products on the surface", "energy_eV": -5.71, "lengths_Å": {"Ru181–O185": 3.15, "O185–Ru89": 2.07}, "height_of_its_Ru_above_the_undisturbed_layer's_highest_heavy_atom_Å": -3.0, "bonded_neighbours_Å": {"Ru89": "O182 1.99, O185 2.07, 10 Ru at 2.54 to 2.90", "Ru181": "O184 1.87, O182 2.08, O183 2.08, Ru88 2.48, Ru93 2.50, Ru89 2.54", "O185": "Ru90 1.98, Ru94 1.98, Ru89 2.07"}, "bader_charges_e": {"Ru89": 0.47, "Ru181": 0.94, "O185": -0.91}, "work_function_eV": 3.87, "dipole_e_Å": 1.08}], "notes_on_the_results": {"doubts": ["Its saddle wasn't followed down to the reactants and the products.", "Bonds that the equation doesn't show have changed in the reaction's top (Ru181–O182 and Ru181–O183 parted), and its energy includes that.", "Bonds that the equation doesn't show have changed in the products on the surface (Ru181–O182 and Ru181–O183 parted), and its energy includes that."]}}, {"sort": "the reaction of a pose as DFT relaxed it", "equation": "RuO₄ → its products* (Ru–O parted)", "outcome": "A pose that the learned potential had reached from the gas, with springs keeping the precursor whole, reacted as DFT relaxed it. No barrier before that pose was searched for.", "doubts": ["Some of these results are doubtful; see the notes after them."], "values": [{"quantity": "reaction energy with all the products on the surface, from the layer and the gas apart", "eV": {"r²SCAN+rVV10": -5.7, "optB88-vdW": -4.92, "rev-vdW-DF2": -4.86}, "agreement": "The slab's 3 methods with dispersion agree on the sign, and span 0.84 eV, or 15% of r²SCAN+rVV10's value."}], "states": [{"state": "the products on the surface", "energy_eV": -5.7, "height_of_its_Ru_above_the_undisturbed_layer's_highest_heavy_atom_Å": -2.8, "bonded_neighbours_Å": {"Ru181": "O183 1.69, O182 1.82, O185 1.82, Ru92 2.63, Ru87 2.69, Ru88 2.71"}, "bader_charges_e": {"Ru181": 1.44}, "work_function_eV": 4.11, "dipole_e_Å": 0.88}], "positions_Å": {"the products on the surface": "Ru87 6.80 5.41 12.37; Ru88 3.96 5.39 12.35; Ru92 5.42 7.80 12.38; Ru93 2.58 7.75 12.33; Ru97 4.03 10.19 12.32; Ru181 5.38 6.24 14.50; O182 6.82 5.14 14.32; O183 5.38 7.55 15.57; O184 3.94 8.63 13.48; O185 3.83 5.30 14.31"}, "notes_on_the_results": {"doubts": ["The search moved inhibitors by up to 2.3 Å across the face, and the energies include that. No barrier to those moves was calculated, so the layer may block more than this shows."]}}], "not_searched": ["No further reaction was searched, since in the learned potential the precursor reacts freely with the face itself."], "note_on_the_rates": "The bound precursor hardly leaves at these temperatures, so its metal is taken up however slowly it then reacts.", "rates": {"celsius": [150, 250, 350], "gas_pressure_Pa": 10, "log10_collisions_with_a_site_per_second": [4.3, 4.3, 4.2], "the_whole_molecule": {"vibrations": "estimated", "entropy_of_adsorption_J_per_mol_K_at_250_C_and_1_bar": -185, "desorption": {"log10_prefactor_per_second_at_250_C": 17.7, "arrhenius_activation_energy_eV_at_250_C": {"r²SCAN+rVV10": 4.75, "rev-vdW-DF2": 4.01, "optB88-vdW": 4.11}, "log10_rate_constant_per_second": {"r²SCAN+rVV10": [-38.8, -28.0, -20.7], "rev-vdW-DF2": [-30.0, -20.9, -14.7], "optB88-vdW": [-31.2, -21.9, -15.5], "spread": [8.8, 7.1, 6.0]}}, "log10_share_of_sites_taken_if_it_did_not_react": {"r²SCAN+rVV10": [0.0, 0.0, 0.0], "rev-vdW-DF2": [0.0, 0.0, 0.0], "optB88-vdW": [0.0, 0.0, 0.0], "spread": [0.0, 0.0, 0.0]}}, "reactions": [{"equation": "RuO₄ → RuO₃* + O*", "vibrations": "from the clean face and estimated", "over_its_transition_state_from_the_bound_molecule": {"log10_rate_constant_per_second": {"r²SCAN+rVV10": ["at once", "at once", "at once"], "rev-vdW-DF2": ["at once", "at once", "at once"], "optB88-vdW": ["at once", "at once", "at once"]}}, "log10_rate_per_site_per_second_if_it_were_the_only_reaction": {"r²SCAN+rVV10": [4.3, 4.3, 4.2], "rev-vdW-DF2": [4.3, 4.3, 4.2], "optB88-vdW": [4.3, 4.3, 4.2], "spread": [0.0, 0.0, 0.0]}}, {"equation": "RuO₄ → its products* (Ru–O parted)", "note": "No barrier was found on the path to its product, so its rate is an upper limit.", "vibrations": "estimated", "log10_chance_that_a_colliding_molecule_reacts_before_it_leaves": {"r²SCAN+rVV10": [0.0, 0.0, 0.0], "rev-vdW-DF2": [0.0, 0.0, 0.0], "optB88-vdW": [0.0, 0.0, 0.0], "spread": [0.0, 0.0, 0.0]}, "log10_rate_per_site_per_second_if_it_were_the_only_reaction": {"r²SCAN+rVV10": [4.3, 4.3, 4.2], "rev-vdW-DF2": [4.3, 4.3, 4.2], "optB88-vdW": [4.3, 4.3, 4.2], "spread": [0.0, 0.0, 0.0]}}]}}, "run_times": ["annealing of the layer with the learned potential PET-MAD and D3(BJ), 2 runs (180 to 196 atoms): 451 to 747 s each on 16 vCPUs (Intel Xeon).", "search for the precursor's poses on the layer with the learned potential PET-MAD and D3(BJ), 2 runs (185 to 201 atoms): 684 to 1,328 s each on 16 vCPUs (AMD EPYC, Intel Xeon).", "search for the precursor's reaction in the layer with the learned potential PET-MAD and D3(BJ), 2 runs (185 to 201 atoms): 3,951 to 5,032 s each on 16 vCPUs (AMD EPYC).", "r²SCAN+rVV10 relaxation of a molecule in the DFT code, with the learned potential PET-MAD choosing the steps (5 atoms): 27 s on 8 vCPUs (AMD EPYC).", "r²SCAN+rVV10 single point of a molecule in the DFT code, with a search for lower electronic states (5 atoms): 35 s on 8 vCPUs (AMD EPYC).", "r²SCAN+rVV10 relaxation, with the learned potential PET-MAD choosing the steps, 8 runs (180 to 201 atoms): 124 to 1,532 s each on 16 vCPUs (AMD EPYC, Intel Xeon).", "anneals by molecular dynamics, and relaxations with a learned potential, and not DFT, 4 runs (185 to 201 atoms): 158 to 265 s each on one shared H100.", "r²SCAN+rVV10 single point, with a search for lower electronic states, 9 runs (180 to 201 atoms): 1,550 to 5,723 s each on 16 vCPUs (AMD EPYC, Intel Xeon).", "r²SCAN+rVV10 search for a saddle in the DFT code, with the learned potential PET-MAD choosing the steps, 2 runs (185 to 201 atoms): 798 to 2,071 s each on 16 vCPUs (Intel Xeon).", "rev-vdW-DF2 single point, with a search for lower electronic states, 7 runs (180 to 201 atoms): 732 to 2,955 s each on 16 vCPUs (AMD EPYC, Intel Xeon).", "optB88-vdW single point, with a search for lower electronic states, 7 runs (180 to 201 atoms): 741 to 2,788 s each on 16 vCPUs (AMD EPYC, Intel Xeon).", "rev-vdW-DF2 single point of a molecule in the DFT code, with a search for lower electronic states (5 atoms): 14 s on 8 vCPUs (AMD EPYC).", "optB88-vdW single point of a molecule in the DFT code, with a search for lower electronic states (5 atoms): 13 s on 8 vCPUs (AMD EPYC).", "rev-vdW-DF2 single point, with a search for lower electronic states, 2 runs (201 atoms): 855 to 1,249 s each on 32 vCPUs (Intel Xeon).", "optB88-vdW single point, with a search for lower electronic states, 2 runs (201 atoms): 758 to 844 s each on 32 vCPUs (Intel Xeon)."]}